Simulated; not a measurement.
{"formula": "Rb5LiNiSi2O8", "space_group": "C2/c", "property": "lattice thermal conductivity", "of": {"temperature_K": 300}, "method": {"name": "the phonons' Boltzmann equation with three-phonon, four-phonon and isotope scattering, and wave-like tunnelling between branches, on forces from r²SCAN+U", "program": "The DFT code, phono3py 4.13 and FourPhonon 1.3, with our own scripts for the force constants", "known_error": "In our test of r²SCAN near 300 K on 7 crystals with such strongly damped phonons, it was typically a factor of 1.4 from the measured value, and mostly too low."}, "notes": ["The conductivity is a mean over directions, for the perfect lattice as it is at 0 K, whether or not that survives to this temperature.", "The force constants were fitted to the forces in 70 randomly displaced supercells, with Born charges found by perturbation theory with r²SCAN+U.", "The strongest bonds set the cubic forces' share, which says little of a loosely held atom.", "The carriers' medians are weighted by the heat that each mode carries, and that of the free path needn't be the product of the other two. These medians follow whichever modes still carry the heat, so more scattering can raise them.", "The carriers' speed along a direction is only its part that way, and the figures that name no direction are of the mean.", "Branches are counted from the lowest at each wavevector.", "The phonons' mesh has 150 wavevectors, and a listed mode's share of the heat is that of all its equivalent wavevectors together. The modes nearest Γ also stand for the longer waves that the mesh misses, so their shares, and those of the lowest frequencies, depend on the mesh. The four-phonon rates are sampled at random, so the lifetime and share of a mode that is scattered mostly that way can be far off.", "Tunnelling between branches is in the conductivity, and is left out of the shares of the heat and of the medians.", "An element's sites are numbered in the order in which the structure lists them.", "Wavevectors q are in the reciprocal axes of the conventional cell.", "The remaining notes are on the crystal's structure and ground state.", "In a compound of low-spin Fe, Co or Ni without moments, the gap in r²SCAN+U can be too wide as well as too narrow."], "caution": "Some of these results are doubtful; see the notes after them.", "structure": {"cell": {"a": 8.6, "b": 10.26, "c": 13.777, "beta": 101.47}, "sites": [["Rb", "4e", 0, 0.1323, 0.25], ["Rb", "8f", 0.1065, 0.352, 0.5723], ["Rb", "8f", 0.2251, 0.1839, 0.85], ["Li", "4e", 0, 0.4583, 0.25], ["Ni", "4a", 0, 0, 0], ["Si", "8f", 0.2484, 0.4692, 0.3694], ["O", "8f", 0.0694, 0.0898, 0.6211], ["O", "8f", 0.1115, 0.3598, 0.3671], ["O", "8f", 0.1953, 0.4438, 0.77], ["O", "8f", 0.216, 0.0562, 0.0269]], "relaxed_in": "r²SCAN+U (U = 2.4 eV on Ni)", "starting_structure": "a measured one from the Crystallography Open Database"}, "values": {"conductivity_W_per_m_K": 0.85, "conductivity_by_axis_W_per_m_K": {"a": 1.0, "b": 0.55, "c": 0.8}, "principal_conductivities_W_per_m_K": [0.55, 0.55, 1.4], "isotopically_pure_conductivity_W_per_m_K": 0.86, "conductivity_in_100_nm_grains_W_per_m_K": 0.82, "conductivity_by_axis_within_one_100_nm_grain_W_per_m_K": {"a": 1.0, "b": 0.52, "c": 0.77}, "frequency_below_which_heat_is_carried_in_100_nm_grains_cm-1": {"50%": 82, "90%": 482}, "percent_of_heat_by_the_lowest_three_branches_in_100_nm_grains": 31, "lattice_thermal_diffusivity_mm2_per_s": 0.47, "isochoric_heat_capacity_MJ_per_m3_K": 1.81, "heat_carriers": {"median_free_path_nm": 2.2, "median_speed_km_per_s": 1.8, "median_lifetime_ps": 1.3, "percent_of_heat_capacity_that_carries_half_the_heat": 3.2}, "heat_carriers_along_the_best_direction": {"median_speed_km_per_s": 1.7, "median_lifetime_ps": 0.76, "percent_of_heat_capacity_that_carries_half_the_heat": 2.9}, "heat_carriers_along_the_worst_direction": {"median_speed_km_per_s": 1.3, "median_lifetime_ps": 3.2, "percent_of_heat_capacity_that_carries_half_the_heat": 0.36}, "frequency_below_which_heat_is_carried_cm-1": {"50%": 74, "90%": 433}, "percent_of_heat_by_frequency_cm-1": {"0 to 100": 57, "100 to 200": 9, "200 to 300": 18, "300 to 400": 6, "400 to 500": 3, "500 to 600": 7, "over 600": 1}, "percent_of_heat_by_branch": {"1": 12, "2": 16, "3": 6, "4": 3, "5": 2, "6": 1, "7 to 102": 60}, "modes_that_carry_the_most_heat": [{"branch": 2, "at": "q = (1/5, 0, 0)", "equivalent_wavevectors": 2, "frequency_cm-1": 17, "speed_km_per_s": 2.8, "lifetime_ps": 10, "percent_of_heat": 2.9}, {"branch": 1, "at": "q = (0, 1/5, 1/3)", "equivalent_wavevectors": 4, "frequency_cm-1": 20, "speed_km_per_s": 1.9, "lifetime_ps": 11, "percent_of_heat": 2.6}, {"branch": 2, "at": "q = (1/5, 1/5, 0)", "equivalent_wavevectors": 4, "frequency_cm-1": 29, "speed_km_per_s": 2.4, "lifetime_ps": 6.4, "percent_of_heat": 2.1}, {"branch": 2, "at": "q = (0, 1/5, 0)", "equivalent_wavevectors": 2, "frequency_cm-1": 14, "speed_km_per_s": 2.1, "lifetime_ps": 15, "percent_of_heat": 2.0}, {"branch": 2, "at": "q = (1/5, 1/5, −1/3)", "equivalent_wavevectors": 4, "frequency_cm-1": 24, "speed_km_per_s": 2.0, "lifetime_ps": 8.0, "percent_of_heat": 1.9}, {"branch": 2, "at": "q = (0, 0, 1/3)", "equivalent_wavevectors": 2, "frequency_cm-1": 23, "speed_km_per_s": 2.5, "lifetime_ps": 7.4, "percent_of_heat": 1.8}, {"branch": 1, "at": "q = (1/5, 1/5, 0)", "equivalent_wavevectors": 4, "frequency_cm-1": 18, "speed_km_per_s": 1.9, "lifetime_ps": 8.2, "percent_of_heat": 1.6}, {"branch": 3, "at": "q = (0, 1/5, 0)", "equivalent_wavevectors": 2, "frequency_cm-1": 26, "speed_km_per_s": 4.0, "lifetime_ps": 3.7, "percent_of_heat": 1.6}], "heat_capacity_weighted_anharmonic_linewidth_percent_of_frequency": 4.9, "cubic_forces_at_classical_thermal_displacements_percent_of_harmonic": 18, "four_phonon_percent_of_heat_carrying_phonons_scattering": 21, "tunnelling_percent_of_conductivity": 42}, "ground_state": {"method": "r²SCAN+U", "program": "dft", "energy_above_hull_meV_per_atom": 19, "magnetic_order": "none"}, "notes_on_the_results": {"notes": ["The direction of the lowest principal value lies along b.", "The conductivity would be 21% higher without four-phonon scattering, and unchanged in the relaxation-time approximation.", "Our own correction for the longest sound waves, which phono3py's mesh samples poorly, gives 6% of the conductivity.", "The grains' walls are taken to scatter every phonon. The conductivity in grains includes 0.36 W/(m K) of tunnelling, which was calculated again with the walls' scattering added to the modes' widths. The values by axis within one grain include tunnelling.", "Tunnelling isn't calculated again for the mean values without four-phonon scattering and with one isotope of each element, but is held at 0.36 W/(m K).", "By the fitted force constants, the lowest optical mode at Γ is 33 cm⁻¹, with 79% of its kinetic energy on Rb (66% on Rb2) and 11% on O; and the lowest mode of the waves that double the cell, at q = (0, 0, 1/2), is 21 cm⁻¹, moving the atoms mostly along b, with 67% of its kinetic energy on Rb (29% on Rb2 and 26% on Rb3) and 17% on O. Under 40 cm⁻¹ the fit can be off by tens of cm⁻¹, and can hide a weak instability. A mode can be low because its atoms are heavy, so these shares needn't show which atom is held most loosely.", "At 300 K its phonons are strongly damped. Heat then also shifts their frequencies, which is left out, and can change the value by a third or more.", "A separate calculation of its harmonic spectrum, by frozen waves, found no imaginary mode at its own wavevectors."]}, "run_times": {"this_property": ["Drawing of randomly displaced supercells: 4 s on 4 vCPUs (Intel Xeon).", "r²SCAN+U single point, 74 runs: from 7 s (102 atoms, 2 k-points) to 93 s (170 atoms, 6 k-points) on 16 vCPUs, summing to 33 min.", "r²SCAN+U DFPT permittivity and Born charges with their ground state (34 atoms, 30 k-points, further k-points of its own for the field's response): 67 s on 16 vCPUs (Intel Xeon).", "phono3py and FourPhonon, phonon Boltzmann transport with three-phonon scattering and randomly sampled four-phonon processes, after a fit of force constants to given forces (34 atoms, 150 three-phonon q-points): 13 min on 16 vCPUs (AMD EPYC).", "Together these used 13 vCPU-hours."]}}